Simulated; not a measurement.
{"material": "Au(001) on Mo₂N(001) (anti-anatase structure)", "family": "metal films on conducting carbides and nitrides", "design": {"metal": "Au(001)", "substrate": "Mo2N(001)"}, "interface": "Au(001) on Mo₂N(001) (anti-anatase structure)", "metal_structure": "fcc", "model": "A clean film on a clean face, at 0 K. It is strained to a common cell with at least six of its atoms to a layer, and never to a smaller one or a multiple of that, even where the two lattices match, so it usually meets the face at many different sites. The work of adhesion is the work to part them, or twice the metal's surface energy if that is less. The contact angle follows from it by the Young–Dupré equation.", "method": "r²SCAN+rVV10 with PAW at 450 eV, in the DFT code. The learned potential PET-MAD searched for the face's reconstruction and the film's placing, and DFT relaxed the lowest that it found, with the ceramic's lower half held and the film's outer layers rigid. There is no dipole correction. Each material's crystal and surface energy, and an insulator's band edges, were calculated once beforehand, and aren't among this design's timed runs.", "check_against_measurements": {"summary": "The work of adhesion was compared with published wetting, mostly read at second hand (Samsonov 1980, Xiao 1996, Nicholas 1998, Frage 2002, and others). Nearly all is of liquid drops, whose works were divided by 0.78, the median ratio of the liquids' measured tensions to the calculated surface energies. Only six pairs on these crystals were scored, too few for a verdict. Changes between Ag, Cu, Co and Ni on TiN were 0.89 J/m² off, against 1.68 for predicting none. The one change of substrate was 2.7 J/m² off, against a single doubtful angle for Co on ZrN, so the least change is supported only for a change of metal. On TiN and TiC, Ag, Cu, Co and Sn came out 0.5 to 1.2 J/m² too high. Pairs that reacted in the laboratory or were disputed were left out, though some are allowed here, such as Co on TiC. The angle was not scored, and the height is unchecked. Those six are all on the rock salt structure. Two that were found later, Cu on Mo₂C and Ag on Ti₂SnC, were missed by 0.1 and 0.2 J/m². The second was calculated to wet fully, so its value is just twice silver's surface energy. The other structures are unchecked, as are films of Sb, Bi and compounds.", "properties": {"work of adhesion": {"bar": "missed, with an error in a change of 1.30 J/m² where at most 0.45 was allowed, on 4 independent changes where 8 were needed", "least_change_taken_as_resolved": "1.5 J/m²"}}}, "work_of_adhesion_J_per_m2": 2.78, "work_to_part_J_per_m2": 2.78, "work_to_part_before_sides_relax_J_per_m2": 3.11, "work_to_part_by_PET_MAD_J_per_m2": 1.98, "given_back_as_sides_relax_J_per_m2": {"film": 0.09, "ceramic": 0.24}, "contact_angle_degrees": 4, "metal_surface_energy_J_per_m2": 1.39, "ceramic_surface_energy_mean_of_both_faces_J_per_m2": 2.3, "first_layer_above_highest_ceramic_atom_angstrom": 2.39, "first_layer_to_nearest_ceramic_atom": {"Au–Mo": {"least_angstrom": 2.69, "mean_angstrom": 2.83, "film_atoms": 9, "film_atoms_near_the_least": 9, "near_means_within_angstrom": 0.35}, "Au–N": {"least_angstrom": 2.66, "mean_angstrom": 3.05, "film_atoms": 9, "film_atoms_near_the_least": 4, "near_means_within_angstrom": 0.35}}, "in_the_top_angstrom_of_a_cell_of_the_bare_face": "1 N and 2 Mo", "area_angstrom2": 72.2, "film_principal_strains": [-0.0233, -0.0233], "angle_as_laid_between_film_shortest_in_plane_bond_and_face_shortest_repeat_degrees": 0.0, "k_mesh": [3, 3, 1], "crystals": ["Mo₂N is indexed in I41/amd, with a = 4.248 Å, c = 7.903 Å, as DFT relaxed it. It started from the Crystallography Open Database's entry 1541975, which PET-MAD relaxed first."], "structure_relaxed_by_PET_MAD": {"cell_angstrom": [[8.495, 0.0, 0.0], [0.0, 8.495, 0.0], [0.0, 0.0, 30.122]], "elements": ["Mo", "Mo", "Mo", "Mo", "N", "N", "N", "N", "Mo", "Mo", "Mo", "Mo", "Mo", "Mo", "Mo", "Mo", "N", "N", "N", "N", "Mo", "Mo", "Mo", "Mo", "Mo", "Mo", "Mo", "Mo", "N", "N", "N", "N", "Mo", "Mo", "Mo", "Mo", "Mo", "Mo", "Mo", "Mo", "N", "N", "N", "N", "Mo", "Mo", "Mo", "Mo", "Mo", "Mo", "Mo", "Mo", "N", "N", "N", "N", "Mo", "Mo", "Mo", "Mo", "Mo", "Mo", "Mo", "Mo", "N", "N", "N", "N", "Mo", "Mo", "Mo", "Mo", "Au", "Au", "Au", "Au", "Au", "Au", "Au", "Au", "Au", "Au", "Au", "Au", "Au", "Au", "Au", "Au", "Au", "Au", "Au", "Au", "Au", "Au", "Au", "Au", "Au", "Au", "Au", "Au", "Au", "Au", "Au", "Au", "Au", "Au", "Au", "Au"], "positions_angstrom": [[0.012, 0.001, 5.77], [0.012, 4.249, 5.77], [4.26, 0.001, 5.77], [4.26, 4.249, 5.77], [8.495, 2.123, 5.5], [8.495, 6.371, 5.5], [4.247, 2.123, 5.5], [4.247, 6.371, 5.5], [2.124, 2.125, 5.861], [2.124, 6.373, 5.861], [6.371, 2.125, 5.861], [6.371, 6.373, 5.861], [2.127, 8.494, 7.546], [2.127, 4.246, 7.546], [6.375, 8.494, 7.546], [6.375, 4.246, 7.546], [8.495, 8.495, 7.765], [8.495, 4.247, 7.765], [4.247, 8.495, 7.765], [4.247, 4.247, 7.765], [8.489, 2.124, 7.66], [8.489, 6.371, 7.66], [4.241, 2.124, 7.66], [4.241, 6.371, 7.66], [2.124, 2.124, 9.612], [2.124, 6.372, 9.612], [6.372, 2.124, 9.612], [6.372, 6.372, 9.612], [2.124, 0.0, 9.722], [2.124, 4.248, 9.722], [6.372, 0.0, 9.722], [6.372, 4.248, 9.722], [0.0, 0.0, 9.832], [0.0, 4.248, 9.832], [4.248, 0.0, 9.832], [4.248, 4.248, 9.832], [-0.007, 2.128, 11.488], [-0.005, 6.38, 11.514], [4.252, 2.133, 11.487], [4.251, 6.375, 11.509], [2.118, 2.098, 11.675], [2.118, 6.345, 11.712], [6.365, 2.101, 11.718], [6.366, 6.349, 11.734], [2.115, -0.034, 11.771], [2.121, 4.234, 11.782], [6.369, -0.025, 11.769], [6.364, 4.225, 11.765], [8.476, -0.023, 13.721], [8.488, 4.232, 13.72], [4.244, -0.023, 13.727], [4.232, 4.23, 13.719], [-0.027, 2.106, 13.549], [-0.016, 6.351, 13.605], [4.251, 2.103, 13.548], [4.241, 6.351, 13.596], [2.118, 2.089, 13.776], [2.121, 6.307, 13.86], [6.363, 2.056, 13.873], [6.365, 6.322, 13.912], [2.108, 8.544, 15.6], [2.106, 4.167, 15.594], [6.357, 8.511, 15.662], [6.355, 4.272, 15.655], [-0.018, -0.073, 15.765], [-0.019, 4.159, 15.761], [4.221, -0.076, 15.774], [4.219, 4.159, 15.763], [8.605, 2.041, 15.609], [8.533, 6.291, 15.682], [4.133, 2.037, 15.612], [4.237, 6.292, 15.677], [10.567, 7.66, 18.179], [10.57, 4.922, 18.198], [10.59, 10.553, 17.715], [7.703, 7.66, 18.244], [7.708, 4.879, 18.248], [7.7, 10.515, 18.2], [13.432, 7.66, 18.255], [13.437, 4.879, 18.251], [13.45, 10.514, 18.228], [11.952, 9.125, 20.339], [11.973, 6.276, 20.412], [11.962, 3.423, 20.341], [9.168, 9.121, 20.333], [9.153, 6.272, 20.41], [9.176, 3.417, 20.329], [6.318, 9.102, 20.431], [6.316, 6.267, 20.446], [6.325, 3.431, 20.43], [10.557, 7.682, 22.572], [10.557, 4.85, 22.572], [10.557, 10.514, 22.572], [7.725, 7.682, 22.572], [7.725, 4.85, 22.572], [7.725, 10.514, 22.572], [13.389, 7.682, 22.572], [13.389, 4.85, 22.572], [13.389, 10.514, 22.572], [11.973, 9.098, 24.622], [11.973, 6.266, 24.622], [11.973, 3.434, 24.622], [9.141, 9.098, 24.622], [9.141, 6.266, 24.622], [9.141, 3.434, 24.622], [6.309, 9.098, 24.622], [6.309, 6.266, 24.622], [6.309, 3.434, 24.622]]}, "structure_relaxed_by_DFT": {"cell_angstrom": [[8.495, 0.0, 0.0], [0.0, 8.495, 0.0], [0.0, 0.0, 30.122]], "elements": ["Mo", "Mo", "Mo", "Mo", "N", "N", "N", "N", "Mo", "Mo", "Mo", "Mo", "Mo", "Mo", "Mo", "Mo", "N", "N", "N", "N", "Mo", "Mo", "Mo", "Mo", "Mo", "Mo", "Mo", "Mo", "N", "N", "N", "N", "Mo", "Mo", "Mo", "Mo", "Mo", "Mo", "Mo", "Mo", "N", "N", "N", "N", "Mo", "Mo", "Mo", "Mo", "Mo", "Mo", "Mo", "Mo", "N", "N", "N", "N", "Mo", "Mo", "Mo", "Mo", "Mo", "Mo", "Mo", "Mo", "N", "N", "N", "N", "Mo", "Mo", "Mo", "Mo", "Au", "Au", "Au", "Au", "Au", "Au", "Au", "Au", "Au", "Au", "Au", "Au", "Au", "Au", "Au", "Au", "Au", "Au", "Au", "Au", "Au", "Au", "Au", "Au", "Au", "Au", "Au", "Au", "Au", "Au", "Au", "Au", "Au", "Au", "Au", "Au"], "positions_angstrom": [[0.012, 0.001, 5.77], [0.012, 4.249, 5.77], [4.26, 0.001, 5.77], [4.26, 4.249, 5.77], [8.495, 2.123, 5.5], [8.495, 6.371, 5.5], [4.247, 2.123, 5.5], [4.247, 6.371, 5.5], [2.124, 2.125, 5.861], [2.124, 6.373, 5.861], [6.371, 2.125, 5.861], [6.371, 6.373, 5.861], [2.127, 8.494, 7.546], [2.127, 4.246, 7.546], [6.375, 8.494, 7.546], [6.375, 4.246, 7.546], [8.495, 8.495, 7.765], [8.495, 4.247, 7.765], [4.247, 8.495, 7.765], [4.247, 4.247, 7.765], [8.489, 2.124, 7.66], [8.489, 6.371, 7.66], [4.241, 2.124, 7.66], [4.241, 6.371, 7.66], [2.124, 2.124, 9.612], [2.124, 6.372, 9.612], [6.372, 2.124, 9.612], [6.372, 6.372, 9.612], [2.124, 0.0, 9.722], [2.124, 4.248, 9.722], [6.372, 0.0, 9.722], [6.372, 4.248, 9.722], [0.0, 0.0, 9.832], [0.0, 4.248, 9.832], [4.248, 0.0, 9.832], [4.248, 4.248, 9.832], [-0.005, 2.123, 11.482], [-0.006, 6.374, 11.505], [4.249, 2.124, 11.481], [4.251, 6.374, 11.501], [2.122, 2.114, 11.694], [2.123, 6.36, 11.722], [6.369, 2.116, 11.726], [6.37, 6.361, 11.754], [2.124, -0.018, 11.79], [2.124, 4.251, 11.781], [6.372, -0.015, 11.764], [6.372, 4.248, 11.782], [8.491, -0.008, 13.649], [8.488, 4.246, 13.67], [4.242, -0.008, 13.652], [4.244, 4.247, 13.67], [-0.012, 2.121, 13.546], [-0.015, 6.366, 13.606], [4.251, 2.12, 13.545], [4.255, 6.366, 13.599], [2.121, 2.121, 13.793], [2.124, 6.371, 13.855], [6.366, 2.133, 13.868], [6.368, 6.353, 13.934], [2.118, 8.525, 15.543], [2.117, 4.207, 15.562], [6.369, 8.526, 15.631], [6.367, 4.226, 15.62], [0.007, 0.01, 15.683], [0.004, 4.226, 15.718], [4.232, 0.008, 15.69], [4.233, 4.223, 15.721], [8.545, 2.122, 15.611], [8.565, 6.361, 15.69], [4.192, 2.117, 15.612], [4.188, 6.36, 15.686], [10.58, 7.631, 18.091], [10.582, 4.885, 18.174], [10.597, 10.544, 17.654], [7.715, 7.664, 18.17], [7.718, 4.88, 18.191], [7.704, 10.524, 18.162], [13.439, 7.668, 18.178], [13.439, 4.884, 18.194], [13.458, 10.528, 18.184], [11.966, 9.117, 20.233], [11.989, 6.28, 20.32], [11.975, 3.422, 20.261], [9.182, 9.115, 20.226], [9.16, 6.278, 20.316], [9.177, 3.418, 20.254], [6.33, 9.1, 20.331], [6.328, 6.275, 20.359], [6.331, 3.445, 20.337], [10.571, 7.689, 22.428], [10.571, 4.858, 22.428], [10.571, 10.521, 22.428], [7.739, 7.689, 22.428], [7.739, 4.858, 22.428], [7.739, 10.521, 22.428], [13.403, 7.689, 22.428], [13.403, 4.858, 22.428], [13.403, 10.521, 22.428], [11.987, 9.105, 24.479], [11.987, 6.273, 24.479], [11.987, 3.442, 24.479], [9.155, 9.105, 24.479], [9.155, 6.273, 24.479], [9.155, 3.442, 24.479], [6.323, 9.105, 24.479], [6.323, 6.273, 24.479], [6.323, 3.442, 24.479]]}, "run_times": ["search of a film's placings with PET-MAD (108 atoms): 79 s on 16 vCPUs (AMD EPYC).", "r²SCAN+rVV10 relaxation of a slab, 5 runs (36 to 108 atoms): 50 to 634 s each on 16 vCPUs (AMD EPYC, Intel Xeon)."]}